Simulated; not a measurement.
{"formula": "La2ZrFe9", "space_group": "R-3m", "property": "magnetic moments under pressure", "method": {"name": "r²SCAN, from cells of slightly less and more volume with the shape and atoms relaxed, at 0 K", "program": "dft", "known_error": "In our tests of r²SCAN on three strongly magnetic metals, the net moment's fall with pressure was within 12% of the measured one in two of them, but three times too small in YFe₂, and in 29 crystals whose d ln m/d ln V was 1 or more, another meta-GGA found no magnetic order in half, and typically differed by a factor of two in the rest."}, "notes": ["The remaining notes are on the crystal's structure and ground state.", "r²SCAN puts the magnetic metals Cr, Fe and Co too low in energy beside many of their compounds, so one that has been made can seem unstable, most of all where that element is among its competing phases.", "r²SCAN can give a metal moments that are too large, or that the real one lacks, and can choose the wrong order."], "values": {"log_moment_slope_with_log_volume": 0.76, "hydrostatic_bulk_modulus_GPa": 105}, "structure": {"cell": {"a": 5.086, "c": 25.506}, "sites": [["La", "6c", 0, 0, 0.1401], ["Zr", "3a", 0, 0, 0], ["Fe", "3b", 0, 0, 0.5], ["Fe", "6c", 0, 0, 0.3328], ["Fe", "18h", 0.1645, 0.8355, 0.4107]], "relaxed_in": "r²SCAN", "starting_structure": "a guess, made by putting other elements into a known structure and scaling its cell"}, "ground_state": {"method": "r²SCAN", "program": "dft", "energy_above_hull_meV_per_atom": 178, "magnetic_order": "ferrimagnetic"}, "notes_on_the_results": {"notes": ["With 2% less and more volume (steps of 0.02 in ln V), and the shape and atoms relaxed, in the same magnetic order, the pressure changes by +2.20 and −2.00 GPa, which is a bulk modulus of 105 GPa. Each 1% of volume changes a by 0.34% and c by 0.32%.", "The integral of the spin density's size, which is 2.37 μB per atom, changes by −1.53% when squeezed and by +1.50% when stretched, so d ln m/d ln V is 0.76. The net moment changes by −0.144 and +0.146 μB per formula unit."]}, "run_times": {"this_property": ["r²SCAN relaxation in a fixed cell, 5 runs (12 atoms, 500 k-points, spin-polarised): from 40 s (3 steps) to 82 s (4 steps) on 16 vCPUs (Intel Xeon), summing to 4.5 min."]}}